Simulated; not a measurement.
{"formula": "Na6Nb8O15(PO4)5", "space_group": "R32", "property": "a calculation that gave no result", "of": {"calculation": "a fit to the energies of spin orders", "settings": {"transition": "Curie"}}, "method": {"name": "a fit to the energies of spin orders, for the crystal as relaxed in r²SCAN", "program": "The DFT code for the ground state"}, "notes": ["The remaining notes are on the crystal's structure and ground state.", "r²SCAN can choose the wrong magnetic order, or give one to a crystal that really has none."], "caution": "The crystal's structure or ground state is in some doubt; see the notes after the results.", "structure": {"cell": {"a": 8.933, "c": 30.089}, "sites": [["Na", "9d", 0.7853, 0, 0], ["Na", "9e", 0.5748, 0, 0.5], ["Nb", "6c", 0, 0, 0.2634], ["Nb", "18f", 0.01, 0.243, 0.5633], ["P", "6c", 0, 0, 0.0955], ["P", "9d", 0.4393, 0, 0], ["O", "6c", 0, 0, 0.0457], ["O", "9e", 0.2335, 0, 0.5], ["O", "18f", 0.015, 0.8307, 0.4309], ["O", "18f", 0.0228, 0.1949, 0.7676], ["O", "18f", 0.0387, 0.2903, 0.6315], ["O", "18f", 0.059, 0.859, 0.3105], ["O", "18f", 0.076, 0.183, 0.1156]], "relaxed_in": "r²SCAN", "starting_structure": "a measured one from the Crystallography Open Database"}, "ground_state": {"method": "r²SCAN", "program": "dft", "energy_above_hull_meV_per_atom": 0, "magnetic_order": "ferromagnetic", "kind_of_order_is_decided_in_this_method": false}, "notes_on_the_results": {"notes": ["The calculation in r²SCAN gave no ordering temperature. The couplings were to be fitted to the energies of collinear orders. 12 runs were made, in cells of up to 108 atoms, of which 9 are left out, for moments that changed their sizes or directions. The k-meshes have 36 to 108 points. That leaves too few to fix the couplings, so there are no values. Spins that turn over or change size with their order don't follow a Heisenberg model.", "The remaining notes are on the crystal's structure and ground state.", "In r²SCAN, a gap as narrow as this crystal's is often half the real one, or less."]}, "run_times": {"this_calculation": ["r²SCAN single point, 12 runs (spin-polarised): from 51 s (54 atoms, 108 k-points) to 5.8 min (108 atoms, 36 k-points) on 16 vCPUs (AMD EPYC), summing to 39 min."]}}